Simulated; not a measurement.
{"formula": "Ti2Ta5Nb5", "space_group": "C2/m", "property": "plasma frequency and Fermi velocity", "method": {"name": "r²SCAN", "program": "The DFT code and BoltzTraP2 26.3.1", "known_error": "In our tests on 28 metals, its plasma frequencies missed the measured ones by 13% in the median and were mostly too high, most of all in the magnets Fe and FeSn, at 1.7 and 2.6 times the measured."}, "notes": ["BoltzTraP2 interpolated the bands from 7380 irreducible k-points. The sums over the Fermi surface are at 300 K, without spin–orbit coupling. The plasma frequency is Drude's, unscreened. All electrons are taken to have one mean free path λ, which isn't calculated. Correlations that make electrons heavier are left out.", "These are the figures of the magnetic order that is given, and can change much with that order."], "caution": "Some of these results are doubtful; see the notes after them.", "values": {"plasma_frequency_eV": 3.76, "rms_fermi_velocity_1e5_m_per_s": 2.6, "resistivity_times_mean_free_path_1e-16_ohm_m2": 10.3, "lowest_plasma_frequency_eV": 3.54, "highest_plasma_frequency_eV": 4.17, "resistivity_times_mean_free_path_along_best_axis_1e-16_ohm_m2": 9.13, "resistivity_times_mean_free_path_along_worst_axis_1e-16_ohm_m2": 11.0}, "structure": {"cell": {"a": 14.018, "b": 4.663, "c": 8.062, "beta": 125.42}, "sites": [["Ti", "4i", 0.3319, 0, 0.9931], ["Ta", "2a", 0, 0, 0], ["Ta", "4i", 0.0796, 0, 0.7421], ["Ta", "4i", 0.1726, 0, 0.5046], ["Nb", "2d", 0, 0.5, 0.5], ["Nb", "4i", 0.2523, 0, 0.2468], ["Nb", "4i", 0.4202, 0, 0.7478]], "relaxed_in": "r²SCAN", "starting_structure": "a calculated one from the Alexandria database"}, "ground_state": {"method": "r²SCAN", "program": "dft", "energy_above_hull_meV_per_atom": 36, "magnetic_order": "antiferromagnetic"}, "notes_on_the_results": {"notes": ["The plasma frequency is 4.17 eV at 15° from a, 3.55 along b and 3.54 at 15° from the normal to the ab plane, with a root mean square of 3.76. On their own k-mesh, these sums have 1.43 states per eV and atom at the Fermi level.", "The resistivity times λ is 9.13 × 10⁻¹⁶ Ω m² at 5° from a, 10.9 along b and 11.0 at 5° from the normal to the ab plane, with a harmonic mean of 10.3.", "These figures aren't quite converged: between the two densest k-meshes that were used, the lowest, the middle and the highest plasma frequency differ by 0.13, 0.23 and 0.20 eV, and their root mean square by 5%.", "The remaining notes are on the crystal's structure and ground state.", "DFT often gives a metal weak moments that the real one lacks, so this one's may not be real."]}, "run_times": {"this_property": ["r²SCAN single point with band energies, 51 runs (24 atoms, 216 k-points, spin-polarised): from 78 s (bands at 52 k-points) to 2.8 min (bands at 295 k-points) on 16 vCPUs (AMD EPYC), summing to 1.9 h.", "BoltzTraP2, band interpolation and Boltzmann transport, 5 runs (24 atoms): from 6 s (50 bands, 52 irreducible k-points) to 75 s (52 bands, 2,662 irreducible k-points) on 4 vCPUs (AMD EPYC), summing to 1.9 min.", "BoltzTraP2, band interpolation and Boltzmann transport (24 atoms, 52 bands, 7,380 irreducible k-points): 3.1 min on 32 vCPUs (Intel Xeon).", "Together these used 33 vCPU-hours."]}}